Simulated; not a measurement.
{"formula": "NH6AsO4", "space_group": "I-42d", "property": "the elastic constants, and the bulk, shear and Young's moduli, in a hybrid", "method": {"name": "small strains in a hybrid, starting from the crystal as relaxed in B3LYP", "program": "dft", "run_in": "B3LYP", "in_general": "The crystal is strained slightly along each independent direction, in the hybrid that relaxed it and its own magnetic order. Each cell's atoms are relaxed on a coarse k-mesh, and r²SCAN's change of stress on a fine one corrects for that, except in a magnetic or correlated insulator, or where a strain nearly closes r²SCAN's gap. The moduli are Hill's means at 0 K. The DFT code relaxes the crystal and each strained cell's atoms, and gives the stresses. Our own scripts combine them and fit the constants.", "caveats": ["In the real crystal, the H of each of the shortest hydrogen bonds lies in one of two places at random. Here it lies midway between them."]}, "structure": {"cell": {"a": 7.53, "c": 8.476}, "sites": [["N", "4a", 0, 0, 0], ["H", "8d", 0.344, 0.25, 0.125], ["H", "16e", 0.0201, 0.6111, 0.3188], ["As", "4b", 0, 0, 0.5], ["O", "16e", 0.0911, 0.663, 0.862]], "relaxed_in": "B3LYP", "starting_structure": "a calculated one from the Materials Project"}, "values": {"bulk_modulus_in_GPa": null, "shear_modulus_in_GPa": null, "Young's_modulus_in_GPa": null}, "notes_on_the_results": {"notes": ["There are no elastic constants in B3LYP. The strained cells are first relaxed in r²SCAN, from the hybrid's structure. There a strain of about 1% moves atoms by up to 0.27 Å, too far for the stresses to be taken as linear in it, and one cell gains 7 meV per atom by that. So in that functional, and at that lattice, the crystal is very soft along that motion, or unstable."]}, "run_times": {"this_calculation": ["r²SCAN relaxation in a fixed cell for the elastic constants, 5 runs (24 atoms, 72 k-points): from 13 s (4 steps) to 2.7 min (19 steps) on 16 vCPUs, summing to 6.5 min."]}}